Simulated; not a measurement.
{"material": "amorphous SiO₂/largely crystalline HfO₂ with an oxide layer of 50% Bi and 50% Zr", "family": "dipole layers between amorphous silica and largely crystalline hafnia", "design": {"dopant": "Bi", "codopant": "Zr", "share": 50}, "added_cations_1e14_per_cm2": {"Bi": 3.63, "Zr": 3.63}, "method": "Learned potentials made this structure. NEP89 quenched the two films, and PET-MAD relaxed them, and then, with every mass set to 25 u, melted the middle of the stack at 5000 K, held it at 3200 K for 4.5 ps, cooled it to 1400 K in 9 ps and then to 100 K, and relaxed it. r²SCAN at 500 eV (PAW, Γ point, dipole correction) then relaxed it for up to 12 steps, towards 0.12 eV/Å. Atoms tagged 0 stayed where the potentials put them, and those tagged 2 moved as one body. The undoped stacks' and crystalline oxides' values were calculated beforehand in the DFT code, with the same PAW files. A threshold shift is the vacuum step of a blank, which is the same stack with a layer of HfO₂, less this stack's.", "check_against_measurements": "This method missed its check: for six elements, differences between mean shifts were 0.32 V off, where 0.25 was allowed and predicting no change gives 0.44. That supports a large change's direction, and not its size. The other quantities are unchecked. No measured shift was compared for Bi. No measured shift was compared for Zr.", "limits": "There is no silicon channel, gate metal or fixed charge, and the layer was put at the interface by hand. The potentials have no explicit long-range electrostatics. PET-MAD's energies favour large dipoles more than r²SCAN's do, so it probably exaggerates differences between layers. The slab's free faces can set its gap. The melt's height is fixed by an assumed volume for each oxide, which the added thickness mostly repeats.", "note": "This is one small glass. Its step scatters from glass to glass by 0.6 to 1.2 V, depending on the layer, so only the mean of many is a prediction. A state's shares are as the DFT code divides it among the atoms, and another division would give other shares.", "zero_of_the_shifts": "The blank only adds HfO₂ to HfO₂, which should shift nothing, yet its vacuum step lies 0.26 ± 0.05 V from that of the stack with no layer, for an unknown cause. So the zero of these shifts is unsure by about that much, and those from the blank were mostly more negative than the measured ones.", "threshold_shift_of_all_cells_V": {"mean": -0.333, "standard_error": 0.068, "cells": 127, "mean_from_the_stack_with_no_layer": -0.069}, "r2SCAN": {"vacuum_step_hafnia_less_silica_eV": -0.043, "slab_gap_eV": 3.523, "highest_filled_state_shares": {"O": 0.95, "Si": 0.0, "Hf": 0.04, "Bi": 0.0, "Zr": 0.0}, "lowest_empty_state_shares": {"O": 0.44, "Si": 0.05, "Hf": 0.0, "Bi": 0.5, "Zr": 0.0}, "threshold_shift_V": -1.501, "largest_force_left_eV_per_angstrom": 0.053, "dopants": {"Bi": {"effective_coordination_number": 3.76, "oxygen_bond_angstrom": 2.164, "share_of_its_oxygens_on_Si": 0.53, "share_of_its_oxygens_on_Hf": 0.47}, "Zr": {"effective_coordination_number": 4.86, "oxygen_bond_angstrom": 2.051, "share_of_its_oxygens_on_Si": 0.24, "share_of_its_oxygens_on_Hf": 0.71}}, "Si_O_Si_bridges": 42, "oxygens_on_one_Si": 12, "O_O_bonds": 0}, "structure_from_the_learned_potentials": {"cell_angstrom": [10.5, 10.5, 29.0], "elements": "O Si Si Si O O O Si O O O O O O O Si O O Si Si O O Si O O Si O O Si O Si O Si O Si O O O Si O O O O O Si Si O O O Si O O O O Si O O Si O O O O O Si O Si O Si Si Si O O O O O Hf O Hf O O Hf Hf Hf Hf Hf O O O Hf O O O O Hf O Hf O O O O O O O O O O O O O Hf O Hf Hf O Hf Hf O O O O Hf Hf O O O Hf O O Hf O Hf Hf Hf O O O Hf O O O O Hf O O O Bi O O O Zr Bi O O Zr O Zr O O O O Zr Bi Bi O O O", "tags": "1110101001101010110001001000111010000111111011110110101010000101001110101111211111112121212222212212122212221221222111112111222111222211221221211111111111111111111111", "positions_angstrom": [[10.272, 9.504, 12.8], [7.137, 9.82, 10.133], [2.625, 6.392, 12.653], [6.634, 8.382, 7.26], [10.297, 1.156, 14.336], [3.826, 2.789, 8.575], [5.937, 7.356, 12.867], [9.465, 2.589, 8.027], [0.504, 2.255, 7.564], [8.682, 9.522, 10.508], [1.992, 7.314, 8.86], [0.215, 10.23, 7.521], [6.216, 9.433, 11.426], [9.564, 5.928, 5.84], [7.036, 0.929, 9.936], [0.152, 10.073, 5.886], [0.859, 3.259, 11.175], [7.594, 3.42, 10.647], [8.408, 1.641, 5.591], [4.251, 2.934, 7.035], [5.741, 6.997, 7.262], [1.055, 2.778, 17.185], [5.97, 5.375, 7.182], [7.142, 5.053, 6.119], [6.939, 5.897, 11.018], [5.689, 0.572, 5.853], [8.088, 7.968, 6.716], [10.138, 7.206, 8.151], [1.664, 1.876, 11.086], [8.567, 7.606, 12.207], [6.601, 4.553, 10.212], [8.391, 1.663, 7.226], [3.745, 3.584, 9.957], [6.766, 9.087, 8.702], [2.854, 0.858, 5.898], [1.548, 0.157, 5.226], [4.211, 0.313, 5.183], [1.413, 1.021, 9.734], [0.525, 6.989, 9.456], [6.594, 9.41, 14.31], [5.169, 3.922, 10.738], [7.964, 3.215, 14.213], [3.221, 2.501, 11.075], [4.683, 4.481, 6.736], [9.592, 8.692, 11.571], [5.744, 8.97, 12.951], [2.652, 7.183, 14.05], [9.39, 2.125, 9.549], [3.076, 2.492, 5.973], [8.165, 1.918, 10.582], [0.135, 5.509, 10.042], [6.43, 4.784, 8.618], [0.231, 8.026, 10.662], [9.149, 4.119, 7.631], [7.319, 6.622, 12.453], [2.651, 0.53, 7.509], [3.012, 4.978, 9.787], [9.586, 7.378, 6.617], [9.504, 0.503, 5.192], [8.792, 3.213, 5.192], [6.974, 1.133, 5.002], [1.524, 0.876, 12.302], [6.045, 9.573, 6.347], [0.747, 0.143, 13.531], [5.433, 1.809, 6.889], [8.686, 4.574, 6.137], [9.461, 4.491, 12.301], [8.85, 4.513, 13.799], [0.314, 4.751, 11.466], [1.196, 0.878, 8.143], [9.942, 4.703, 14.966], [10.424, 8.464, 5.72], [6.294, 2.349, 18.33], [4.917, 5.046, 20.094], [1.567, 2.609, 20.231], [8.388, 6.786, 18.311], [10.1, 1.198, 22.183], [3.258, 3.697, 19.861], [4.83, 7.823, 20.398], [8.156, 2.467, 20.205], [4.456, 0.768, 14.435], [4.708, 0.884, 17.807], [10.111, 9.423, 19.907], [6.523, 9.05, 19.855], [6.6, 4.977, 23.571], [4.397, 9.969, 16.138], [4.851, 8.929, 23.936], [4.872, 2.558, 20.442], [4.852, 7.561, 22.465], [7.705, 5.672, 13.685], [3.096, 3.726, 21.985], [6.6, 6.444, 22.177], [10.103, 3.726, 21.988], [10.1, 4.975, 23.574], [3.098, 1.197, 22.18], [8.129, 1.244, 18.59], [4.847, 3.68, 23.936], [1.353, 8.925, 23.937], [6.262, 7.677, 18.308], [10.099, 6.445, 22.181], [1.383, 10.386, 20.168], [1.352, 3.679, 23.948], [1.349, 0.868, 23.998], [8.35, 0.872, 23.997], [1.87, 10.035, 14.544], [8.346, 6.123, 23.995], [6.607, 3.724, 21.988], [4.851, 0.87, 23.99], [7.396, 5.078, 18.69], [4.85, 2.311, 22.464], [6.607, 8.974, 21.982], [1.483, 1.406, 18.625], [1.349, 7.56, 22.463], [1.349, 6.122, 23.995], [8.351, 7.562, 22.463], [2.886, 8.568, 15.462], [3.432, 2.41, 18.292], [5.735, 1.681, 13.201], [8.185, 10.24, 20.008], [1.35, 7.84, 20.247], [10.1, 10.222, 23.568], [3.088, 9.258, 19.864], [5.348, 1.806, 16.003], [10.115, 5.555, 17.982], [3.102, 6.446, 22.181], [6.602, 10.226, 23.567], [10.102, 8.975, 21.981], [10.044, 8.137, 18.381], [6.537, 3.702, 19.907], [8.208, 7.674, 20.197], [1.349, 2.313, 22.472], [8.352, 2.315, 22.47], [3.099, 10.222, 23.567], [8.355, 3.68, 23.946], [1.654, 7.47, 16.501], [3.229, 7.875, 18.412], [3.099, 4.974, 23.572], [6.604, 1.196, 22.177], [3.303, 2.288, 13.971], [4.852, 6.122, 23.998], [8.353, 8.929, 23.938], [4.619, 6.438, 18.745], [3.099, 8.974, 21.98], [4.285, 9.544, 13.311], [8.67, 2.559, 17.091], [3.788, 6.944, 9.688], [2.62, 5.379, 18.824], [10.073, 0.588, 18.52], [8.722, 1.417, 11.975], [6.354, 8.599, 16.282], [3.681, 5.394, 15.546], [4.911, 10.303, 19.608], [4.663, 7.381, 15.848], [4.573, 3.344, 12.955], [3.604, 5.122, 12.79], [10.086, 3.887, 16.792], [6.766, 10.224, 17.687], [3.07, 7.433, 11.512], [5.25, 4.326, 14.61], [1.169, 5.734, 12.406], [1.269, 6.898, 18.366], [8.208, 1.138, 13.964], [6.49, 3.631, 16.367], [4.929, 5.032, 17.254], [7.923, 7.463, 16.458], [2.817, 10.477, 18.109]]}, "structure_after_r2SCAN": {"cell_angstrom": [10.5, 10.5, 29.0], "elements": "O Si Si Si O O O Si O O O O O O O Si O O Si Si O O Si O O Si O O Si O Si O Si O Si O O O Si O O O O O Si Si O O O Si O O O O Si O O Si O O O O O Si O Si O Si Si Si O O O O O Hf O Hf O O Hf Hf Hf Hf Hf O O O Hf O O O O Hf O Hf O O O O O O O O O O O O O Hf O Hf Hf O Hf Hf O O O O Hf Hf O O O Hf O O Hf O Hf Hf Hf O O O Hf O O O O Hf O O O Bi O O O Zr Bi O O Zr O Zr O O O O Zr Bi Bi O O O", "tags": "1110101001101010110001001000111010000111111011110110101010000101001110101111211111112121212222212212122212221221222111112111222111222211221221211111111111111111111111", "positions_angstrom": [[10.264, 9.41, 12.816], [7.165, 9.796, 10.125], [2.483, 6.413, 12.712], [6.634, 8.382, 7.26], [10.205, 1.044, 14.344], [3.826, 2.789, 8.575], [5.831, 7.311, 12.74], [9.465, 2.589, 8.027], [0.504, 2.255, 7.564], [8.706, 9.479, 10.498], [1.984, 7.276, 8.869], [0.215, 10.23, 7.521], [6.25, 9.42, 11.406], [9.564, 5.928, 5.84], [7.056, 0.896, 9.89], [0.152, 10.073, 5.886], [0.82, 3.221, 11.2], [7.505, 3.36, 10.648], [8.408, 1.641, 5.591], [4.251, 2.934, 7.035], [5.741, 6.997, 7.262], [0.706, 2.557, 17.097], [5.97, 5.375, 7.182], [7.142, 5.053, 6.119], [6.936, 5.886, 10.954], [5.689, 0.572, 5.853], [8.088, 7.968, 6.716], [10.138, 7.206, 8.151], [1.618, 1.84, 11.1], [8.505, 7.577, 12.219], [6.563, 4.529, 10.207], [8.391, 1.663, 7.226], [3.697, 3.569, 9.959], [6.766, 9.087, 8.702], [2.854, 0.858, 5.898], [1.548, 0.157, 5.226], [4.211, 0.313, 5.183], [1.391, 0.998, 9.733], [0.514, 6.938, 9.455], [6.489, 9.239, 14.29], [5.108, 3.948, 10.736], [7.81, 3.11, 14.06], [3.176, 2.46, 11.051], [4.683, 4.481, 6.736], [9.568, 8.622, 11.581], [5.679, 8.933, 12.885], [2.414, 7.224, 14.098], [9.376, 2.149, 9.554], [3.076, 2.492, 5.973], [8.146, 1.89, 10.575], [0.114, 5.449, 10.011], [6.43, 4.784, 8.618], [0.201, 7.939, 10.681], [9.149, 4.119, 7.631], [7.243, 6.596, 12.408], [2.651, 0.53, 7.509], [2.938, 4.946, 9.809], [9.586, 7.378, 6.617], [9.504, 0.503, 5.192], [8.792, 3.213, 5.192], [6.974, 1.133, 5.002], [1.455, 0.813, 12.292], [6.045, 9.573, 6.347], [0.699, 0.073, 13.538], [5.433, 1.809, 6.889], [8.686, 4.574, 6.137], [9.362, 4.44, 12.232], [8.704, 4.417, 13.713], [0.245, 4.711, 11.456], [1.196, 0.878, 8.143], [9.771, 4.553, 14.905], [10.424, 8.464, 5.72], [5.965, 2.079, 18.227], [4.574, 4.792, 19.935], [1.197, 2.359, 20.092], [8.018, 6.504, 18.218], [9.724, 0.926, 22.049], [2.89, 3.454, 19.747], [4.414, 7.557, 20.24], [7.807, 2.203, 20.085], [4.041, 0.625, 14.363], [4.369, 0.654, 17.71], [9.781, 9.187, 19.801], [6.176, 8.782, 19.743], [6.224, 4.704, 23.438], [4.199, 9.766, 16.053], [4.475, 8.656, 23.802], [4.502, 2.3, 20.302], [4.475, 7.288, 22.332], [7.574, 5.59, 13.608], [2.719, 3.454, 21.852], [6.223, 6.172, 22.043], [9.727, 3.454, 21.855], [9.723, 4.703, 23.441], [2.722, 0.925, 22.047], [7.803, 0.973, 18.484], [4.471, 3.407, 23.802], [0.976, 8.653, 23.804], [5.922, 7.415, 18.199], [9.723, 6.173, 22.048], [1.074, 10.137, 20.028], [0.976, 3.406, 23.814], [0.973, 0.596, 23.864], [7.973, 0.6, 23.863], [1.902, 10.042, 14.537], [7.97, 5.851, 23.861], [6.231, 3.452, 21.855], [4.475, 0.598, 23.856], [7.07, 4.753, 18.525], [4.474, 2.038, 22.331], [6.231, 8.702, 21.849], [1.141, 1.147, 18.495], [0.973, 7.288, 22.329], [0.972, 5.85, 23.862], [7.974, 7.29, 22.33], [2.574, 8.403, 15.73], [3.062, 2.134, 18.201], [5.473, 1.557, 13.237], [7.845, 9.96, 19.904], [1.028, 7.582, 20.1], [9.724, 9.95, 23.435], [2.734, 8.976, 19.715], [4.918, 1.661, 15.944], [9.75, 5.276, 17.898], [2.725, 6.174, 22.047], [6.226, 9.953, 23.434], [9.726, 8.702, 21.848], [9.648, 7.86, 18.33], [6.174, 3.43, 19.798], [7.781, 7.367, 20.096], [0.973, 2.041, 22.338], [7.976, 2.042, 22.336], [2.723, 9.949, 23.434], [7.979, 3.408, 23.813], [1.107, 7.305, 16.408], [2.871, 7.661, 18.143], [2.722, 4.702, 23.439], [6.227, 0.924, 22.044], [3.066, 2.305, 13.876], [4.475, 5.85, 23.864], [7.977, 8.656, 23.805], [4.252, 6.188, 18.589], [2.723, 8.701, 21.847], [4.226, 9.54, 13.106], [8.35, 2.213, 16.917], [3.747, 6.905, 9.77], [2.282, 5.152, 18.697], [9.739, 0.309, 18.401], [8.672, 1.35, 11.964], [6.078, 8.389, 16.196], [3.407, 5.201, 15.377], [4.537, 10.026, 19.468], [4.329, 7.167, 15.859], [4.464, 3.238, 12.929], [3.483, 5.15, 12.884], [9.726, 3.621, 16.685], [6.471, 9.965, 17.603], [2.946, 7.415, 11.546], [5.109, 4.245, 14.551], [1.054, 5.705, 12.419], [0.866, 6.622, 18.238], [8.112, 1.039, 13.947], [6.168, 3.417, 16.328], [4.598, 4.75, 17.147], [7.602, 7.189, 16.368], [2.437, 10.183, 17.864]]}, "run_times": ["melt and quench of 2 cells with the learned potential PET-MAD, 64 runs (166 atoms): 2,964 to 5,564 s each on 4 vCPUs (AMD EPYC).", "r²SCAN relaxation, 128 runs (166 atoms): 110 to 725 s each on 16 vCPUs (AMD EPYC, Intel Xeon).", "HSE06 single point, 4 runs (166 atoms): 494 to 808 s each on 16 vCPUs (AMD EPYC, Intel Xeon)."]}